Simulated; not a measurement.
{"formula": "Nd3InS6", "space_group": "Pnnm", "property": "band gap under pressure", "method": {"name": "r²SCAN, from cells of slightly less and more volume with the shape and atoms relaxed, at 0 K", "program": "our DFT code", "known_error": "In our tests of r²SCAN on nine mostly stiff crystals without moments, the gap's dE/d ln V was on average 1.0 eV from the measured one and its dE/dP 7 meV per GPa, though a soft crystal's error per GPa can be many times that; none of those tests used our PAW files with 4f in the core."}, "notes": ["The remaining notes are on the crystal's structure and ground state.", "Nd is calculated as trivalent, with its 4f electrons held in the core, so their moment and levels are left out. Its PAW file is pslibrary's, regenerated with an added f projector that was set by agreement with VASP.", "The gap in r²SCAN is typically 20 to 30% too narrow, by our tests."], "caution": "Some of these results are doubtful; see the notes after them.", "structure": {"cell": {"a": 13.865, "b": 16.782, "c": 3.971}, "sites": [["Nd", "4g", 0.2476, 0.1055, 0], ["Nd", "4g", 0.3116, 0.8539, 0], ["Nd", "4g", 0.4591, 0.2777, 0], ["In", "2a", 0, 0, 0], ["In", "2c", 0, 0.5, 0], ["S", "4g", 0.1107, 0.2522, 0], ["S", "4g", 0.1125, 0.8869, 0], ["S", "4g", 0.182, 0.7138, 0], ["S", "4g", 0.1878, 0.4806, 0], ["S", "4g", 0.4065, 0.5823, 0], ["S", "4g", 0.4791, 0.1025, 0]], "relaxed_in": "r²SCAN", "starting_structure": "a calculated one from the Materials Project"}, "values": {"gap_slope_with_pressure_meV_per_GPa": null, "gap_slope_with_log_volume_eV": null, "least_direct_gap_slope_with_log_volume_eV": null, "hydrostatic_bulk_modulus_GPa": 80.4}, "ground_state": {"method": "r²SCAN", "program": "our DFT code", "energy_above_hull_meV_per_atom": 0, "band_gap_eV": 1.26, "magnetic_order_without_4f_moments": "none"}, "notes_on_the_results": {"notes": ["With 2% less and more volume (steps of 0.02 in ln V), and the shape and atoms relaxed, the pressure changes by +1.68 and −1.54 GPa, which is a bulk modulus of 80.4 GPa. Each 1% of volume changes a by 0.36%, b by 0.32% and c by 0.32%.", "The r²SCAN gap changes by −45 meV when squeezed and by +36 meV when stretched. Those make no single slope. The squeezed side alone gives a dE/d ln V of 2.27 eV and the stretched side 1.82, and neither counts as a result.", "The least direct gap changes by −45 meV when squeezed and by +36 meV when stretched. Those make no single slope. The squeezed side alone gives a dE/d ln V of 2.27 eV and the stretched side 1.82, and neither counts as a result.", "Its elastic constants didn't settle whether the structure is mechanically stable, and these results are for it with its symmetry kept.", "The remaining notes are on the crystal's structure and ground state.", "The crystal's relaxation moved far from the starting structure.", "The crystal's relaxation began in space group P2_12_12 with 40 atoms in the primitive cell, and ended within 0.03 Å of the higher symmetry of space group Pnnm."]}, "run_times": {"this_property": ["Our DFT code, r²SCAN relaxation in a fixed cell, 8 runs (40 atoms, 60 k-points): from 75 s to 2.4 min (both of those: 3 steps) on 16 vCPUs, summing to 13 min.", "Our DFT code, r²SCAN single point with band energies, 3 runs (40 atoms, 12 k-points, bands at 21 k-points): 21 to 29 s each on 16 vCPUs, summing to 73 s.", "Together these used 3.7 vCPU-hours."]}}